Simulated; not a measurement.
{"material": "amorphous Zr₅₀Pt₃₀Cu₁₂B₈", "family": "amorphous metals", "design": {"base": "Zr", "second": "Pt", "second_percent": 30, "third": "B", "third_percent": 8, "fourth": "Cu", "fourth_percent": 12}, "nominal_atomic_percent": {"B": 8.0, "Cu": 12.0, "Pt": 30.0, "Zr": 50.0}, "method": "The learned potential PET-MAD-S 1.6 cooled 6 melts of about 100 atoms (starting temperature 4500 K) at 120 K/ps, with its pressure corrected to DFT's, to 45% of their starting temperature, and then to 300 K in a few ps. r²SCAN then relaxed each glass's atoms and volume at 0 K. So fast a quench leaves more disorder than a real glass has, and the composition may really crystallise or unmix. VASP then calculated the cells in r²SCAN at one k-point, without spin. A cell counts as relaxed if no force is over 0.15 eV/Å. A learned potential proposes how the ions follow a strain, and directions in which it slides are pinned. That can leave one cell's modulus a fifth too high. The moduli are Voigt's averages, an upper bound. Neighbours are counted within the mean of their solid-angle shells (but within 0.4 Å of the sum of their covalent radii for a pair of B or P with B, Si, P or Ge), and their means are over the atoms. The mean bond length averages each kind of bond's median. In the list of neighbours alone, the pairs of Zr with any metal are instead counted up to the first minimum in each pair's radial distribution function, pooled over our metallic glasses: 3.82 Å for Cu–Zr, 3.92 Å for Pt–Zr and 4.18 Å for Zr–Zr. Those minima are broad, and cutoffs that were 0.1 Å shorter would lower the count around Zr by 2%. The longest of those pairs needn't touch. The solid-angle shells leave out a large atom's furthest neighbours, so the mean coordination number is under this list's average of 12.9, and the mean bond length is shorter than it would be over this list's pairs. Counts up to those minima weren't in the check against measurements. The formation energy is from the elements' crystals and molecules, whose runs had their own cutoff and k-meshes, with no correction.", "check_against_measurements": {"summary": "Against measurements on amorphous metals, this method's mean error, and its root-mean-square error in a change, were: density 3% high and 9% (31 cases); Young's modulus 9% low and 17% (58 cases, and 2 with no value). Over amorphous materials of all sorts, they were 1% high and 2% for 50 bond lengths, and 1% high and 13% for 53 coordination numbers. No formation energy or thermal conductivity was compared. Magnetisations were compared almost only for alloys rich in Fe, Co and Ni. The spins start parallel, so a dilute alloy can keep a moment here and really be no ferromagnet, as Co₄₅Y₅₅ did, with 0.12 T.", "properties": {"density": {"bar": "missed, with an error in a change of 9%, against a bar of 5.5% and 80% for predicting no change", "least_change_taken_as_resolved": "10%"}, "Young's modulus": {"bar": "missed, with an error in a change of 17% (20% among films), against a bar of 11% and 81% for predicting no change", "least_change_taken_as_resolved": "22%"}}}, "density_g_per_cm3": {"mean": 10.29, "standard_error": 0.015, "cells": 6}, "youngs_modulus_gpa": null, "mean_coordination": {"mean": 11.757, "standard_error": 0.063, "cells": 6}, "mean_bond_length_angstrom": {"mean": 2.935, "standard_error": 0.003, "cells": 6}, "formation_energy_ev_per_atom": {"mean": -0.641, "standard_error": 0.006, "cells": 6}, "reuss_lower_bound_on_youngs_modulus_gpa": null, "neighbours": {"B": {"B": {"number": 0.375, "median_distance_angstrom": 1.769}, "Cu": {"number": 0.75, "median_distance_angstrom": 2.263}, "Pt": {"number": 1.542, "median_distance_angstrom": 2.281}, "Zr": {"number": 5.458, "median_distance_angstrom": 2.519}}, "Cu": {"B": {"number": 0.5, "median_distance_angstrom": 2.263}, "Cu": {"number": 1.111, "median_distance_angstrom": 2.596}, "Pt": {"number": 2.736, "median_distance_angstrom": 2.721}, "Zr": {"number": 6.778, "median_distance_angstrom": 2.88}}, "Pt": {"B": {"number": 0.411, "median_distance_angstrom": 2.281}, "Cu": {"number": 1.094, "median_distance_angstrom": 2.721}, "Pt": {"number": 2.056, "median_distance_angstrom": 2.944}, "Zr": {"number": 7.489, "median_distance_angstrom": 2.87}}, "Zr": {"B": {"number": 0.873, "median_distance_angstrom": 2.519}, "Cu": {"number": 1.627, "median_distance_angstrom": 2.88}, "Pt": {"number": 4.493, "median_distance_angstrom": 2.87}, "Zr": {"number": 8.127, "median_distance_angstrom": 3.388}}}, "notes_on_the_results": {"why_null": "Values of youngs_modulus_gpa and reuss_lower_bound_on_youngs_modulus_gpa that aren't known to be sound are left out."}, "run_times": ["melt and quench on the learned potential PET-MAD-S 1.6 (with VASP's single points, to correct its pressure), 6 runs (100 atoms): 8,517 to 9,926 s each on 4 vCPUs (AMD EPYC).", "r²SCAN relaxation in VASP, 6 runs (100 atoms): 1,431 to 7,394 s each on 16 vCPUs (AMD EPYC, Intel Xeon).", "r²SCAN elastic constants in VASP, 6 runs (100 atoms): 1,793 to 4,794 s each on 16 vCPUs (AMD EPYC, Intel Xeon)."]}